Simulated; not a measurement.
{"formula": "PtPb", "space_group": "P6_3/mmc", "property": "relaxed structure and ground state", "method": {"name": "optB88-vdW", "program": "VASP 6.6.1", "in_general": "The crystal is relaxed with density functional theory in VASP, a plane-wave PAW code, using optB88-vdW, a nonlocal van der Waals functional, with spin. DFT starts from a learned potential's guess (PET-MAD or PET-OMat) where that lies near the starting structure, and from the starting structure too where the guess goes far. A few collinear magnetic orders are tried wherever a moment survives, and the relaxation keeps the starting symmetry unless such an order lowers it. All this is at 0 K, for perfectly ordered crystals, without zero-point energy, spin–orbit coupling or a Hubbard U. VASP gives the energies, forces and stresses, and our own optimiser moves the atoms and the cell, with the stress corrected for the finite cutoff."}, "values": {"volume_Å3_per_atom": 23.2, "density_g_per_cm3": 14.4, "formation_energy_eV_per_atom": -0.228, "band_gap_eV": 0.0, "magnetic_order": "none"}, "structure": {"cell": {"a": 4.387, "c": 5.567}, "sites": [["Pt", "2a", 0, 0, 0], ["Pb", "2c", "1/3", "2/3", 0.25]], "relaxed_in": "optB88-vdW", "starting_structure": "a calculated one from the Materials Project", "before_relaxation": {"space_group": "P6_3/mmc", "cell": {"a": 4.327, "c": 5.525}, "sites": [["Pt", "2a", 0, 0, 0], ["Pb", "2c", "1/3", "2/3", 0.25]]}}, "notes_on_the_results": {"notes": ["Relaxed PtPb: space group P6_3/mmc, 4 atoms in the primitive cell, 23.20 Å³ per atom, 14.40 g/cm³", "Neighbours: Pt has 2 Pt at 2.78 Å and 6 Pb at 2.89 Å. Pb has 6 Pt at 2.89 Å. The shortest Pb–Pb distance is 3.76 Å.", "Formation energy: −0.228 eV per atom, from fcc Pt (space group Fm-3m) and fcc Pb (space group Fm-3m).", "Magnetism: no moments. No lower state came from starting with parallel spins.", "Band gap (optB88-vdW): none, so it is a metal. The density of states at the Fermi level, averaged over about 0.1 eV, is 0.54 per eV per atom."]}, "run_times": {"this_calculation": ["VASP, optB88-vdW single point, 3 runs (4 atoms, light settings): from 19 s (100 k-points, spin-polarised) to 39 s (294 k-points, spin-polarised) on 16 vCPUs, summing to 82 s.", "The learned potential PET-OMat, finite-difference Hessian to precondition DFT's relaxation, 2 runs (4 atoms): 8 to 12 s each on 4 vCPUs (AMD EPYC).", "VASP, optB88-vdW relaxation, 2 runs (4 atoms, 3 steps): 72 s (294 k-points) and 2.9 min (1,440 k-points) on 16 vCPUs (AMD EPYC).", "VASP, optB88-vdW single point with band energies (4 atoms, 567 k-points, bands at 114 k-points): 61 s on 16 vCPUs (AMD EPYC).", "Together these used 1.8 vCPU-hours."]}}